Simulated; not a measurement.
{"formula": "Y2Ru3Ir", "space_group": "P6_3/mmc", "property": "surface energy and work function", "of": {"face": "(1 0 -1 1)", "termination": "half a plane of Ir, with YRu at 0.38 Å beneath it as cut"}, "method": {"name": "r²SCAN on a slab", "program": "dft", "known_error": "In our r²SCAN tests, work functions were 0.2 eV too low on average and up to 0.7 (37 faces of 16 crystals), and five elements' mean surface energies within 21% of measurement; compounds' are untested."}, "notes": ["The surface stress is rough: in our test on one face of a metal, it went from 0.8 to 1.9 N/m with the mesh and the thickness.", "The cut leaves half of one plane on each side, and a face that ends in a whole plane can have very different values.", "The cut breaks 22.9 Y–Ru (3.07 Å), 9.5 Ru–Ir (2.73 Å), 9.5 Y–Ir (3.08 Å), 9.5 Y–Y (3.24 to 3.26 Å) and 7.6 Ru–Ru (2.68 Å) bonds per nm², for the two new faces together.", "The slab is bare and stoichiometric. A learned potential (PET-OMat) chose its cut and starting positions, from which r²SCAN relaxed it. A reconstruction may have been missed, and no other thickness was tried.", "The values leave out spin–orbit coupling."], "caution": "The crystal's structure or ground state is in some doubt; see the notes after the results.", "values": {"surface_energy_J_per_m2": 2.09, "work_function_eV": 3.28, "tensile_surface_stress_averaged_over_directions_N_per_m": 2.6, "outer_atoms_move_out_from_slab_middle_A": {"Ir": -0.38}}, "structure": {"cell": {"a": 5.216, "c": 8.989}, "sites": [["Y", "4f", "1/3", "2/3", 0.0697], ["Ru", "6h", 0.829, 0.658, 0.25], ["Ir", "2a", 0, 0, 0]], "relaxed_in": "r²SCAN", "starting_structure": "a guess, made by putting other elements into another crystal's structure, and relaxing or resizing it with learned potentials", "slab": {"atoms": 72, "thickness_A": 12.1, "surface_cell": {"a": 10.39, "b": 10.43, "gamma": 104.5}}}, "ground_state": {"method": "r²SCAN", "program": "dft", "energy_above_hull_meV_per_atom": 0, "magnetic_order": "none"}, "notes_on_the_results": {"notes": ["Another cut of this face gives 2.11 J/m², as the mean of its two sides.", "The remaining notes are on the crystal's structure and ground state.", "Learned potentials relaxed some other structures of this formula and put them higher, and DFT didn't calculate them, so one may still be lower."]}, "run_times": {"this_property": ["The learned potential PET-OMat, first guess at the structure, which DFT may not use (12 atoms): 10 s on 4 vCPUs (AMD EPYC).", "The learned potential PET-OMat, screening and relaxations of candidate slabs, 3 runs (at most 112 atoms): from 44 s (1 face) to 3.0 min (12 faces) on 16 vCPUs (AMD EPYC), summing to 5.1 min.", "r²SCAN relaxation in a fixed cell, 5 runs (cell with vacuum): from 26 s (24 atoms, 49 k-points, 6 steps) to 3.3 min (72 atoms, 16 k-points, 6 steps) on 16 vCPUs (Intel Xeon), summing to 8.3 min.", "r²SCAN single point, 10 runs: from 13 s (12 atoms, 968 k-points) to 5.6 min (72 atoms, 36 k-points, cell with vacuum) on 16 vCPUs (Intel Xeon), summing to 17 min.", "Together these used 8.2 vCPU-hours.", "These runs were for 5 cuts of its faces together."]}}